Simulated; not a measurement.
{"formula": "RbCaCoH6", "space_group": "F-43m", "property": "orbital make-up of the electronic states", "method": {"name": "r²SCAN, with Löwdin's projections of the states", "program": "our DFT code", "known_error": "In our tests on 61 crystals, our DFT code and VASP agreed within 0.05 eV on a centre and 1 point on a share nine times in ten, but another choice of orbitals often changes a share by 10 to 60% of itself, and typically moves a centre by 0.1 eV, or by 0.3 for an early metal's d and 0.7 for a metal's p."}, "notes": ["Our DFT code projects the states on free atoms' orbitals, made orthogonal by Löwdin's method, and our own script averages over energy, so counts and shares are approximate.", "A shell's centre is the mean energy of the middle 80% of its filled states, over all its element's atoms, and its marks are the means around their 10% and 90% points. Its count includes its share of the bonds, so a formally empty shell has one too.", "Energies are from the valence-band top, and states are counted down to −12 eV, or −17 for Rb 4p. A shell may have gaps between its marks, so its centre is a mean and needn't be a level. Weight in a distant band can pull a mark far out, and the centre too.", "The shares of the highest filled and the lowest empty state are means over any states that are degenerate with them. Those within 0.3 eV can differ, since a flatter band nearby can outweigh that state.", "The rest of the states lies in shells that aren't named, such as most elements' outer s, or in no orbital, as between the atoms. Most metals' empty p shells aren't projected on, so their neighbours' counts and shares take in part of that weight.", "The empty d shell of Ca is projected on for the shares, and not for the counts.", "The d shell of Ca is wide enough to take in part of the neighbours' states, so its weight in the filled states can be too high.", "These states are calculated without spin–orbit coupling, which would split Rb 4p.", "The remaining notes are on the crystal's structure and ground state.", "The gap in r²SCAN is typically 20 to 30% too narrow, by our tests."], "values": {"filled_shells": {"Rb 4p": {"electrons_per_atom": 6.0, "centre_eV": -9.52, "lower_mark_eV": -9.7, "upper_mark_eV": -8.2}, "Co 3d": {"electrons_per_atom": 8.0, "centre_eV": -0.61, "lower_mark_eV": -2.8, "upper_mark_eV": 0.0}, "H 1s": {"electrons_per_atom": 1.4, "centre_eV": -2.41, "lower_mark_eV": -5.3, "upper_mark_eV": -1.5}}, "shares_within_0.3_eV_of_the_valence_band_top_percent": {"Co 3d": 95, "H 1s": 1, "Ca 3d": 1, "the rest": 2}, "shares_within_0.3_eV_of_the_conduction_band_bottom_percent": {"Co 3d": 40, "Ca 3d": 29, "H 1s": 21, "the rest": 10}, "shares_of_the_highest_filled_state_percent": {"Co 3d": 97, "the rest": 2}, "shares_of_the_lowest_empty_state_percent": {"Co 3d": 44, "Ca 3d": 25, "H 1s": 22, "the rest": 10}}, "structure": {"cell": {"a": 7.528}, "sites": [["Rb", "4a", 0, 0, 0], ["Ca", "4b", 0.5, 0.5, 0.5], ["Co", "4c", 0.25, 0.25, 0.25], ["H", "24g", 0.0446, 0.25, 0.25]], "relaxed_in": "r²SCAN", "starting_structure": "a calculated one, made by putting other elements into a structure from the Materials Project or the Crystallography Open Database and relaxing it with the learned potential PET-OMat"}, "ground_state": {"method": "r²SCAN", "program": "our DFT code", "energy_above_hull_meV_per_atom": 51, "magnetic_order": "none"}, "notes_on_the_results": {"notes": ["The highest energy at which Rb 4p holds most of the states is −9.39 eV, and the next band begins 3.15 eV above that."]}, "run_times": {"this_property": ["Our DFT code, r²SCAN single point with density of states, 2 runs (9 atoms, 6×6×6 k-mesh, 13×13×13 k-mesh for the density of states): 13 to 18 s each on 4 vCPUs (Intel Xeon).", "Of these, the runs added for the analysis of the shells (methods run: r²SCAN) used 72 vCPU-seconds.", "Of these, the runs added for the analysis of the band edges (methods run: r²SCAN) used 52 vCPU-seconds.", "A calculation may also rest on runs that weren't added for it."]}}